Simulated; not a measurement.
{"formula": "CrFeNi2", "space_group": "I-4m2", "property": "magnetocrystalline anisotropy and orbital moments", "method": {"name": "r²SCAN with spin–orbit coupling, in the projected form, by second variation, summed by tetrahedra", "program": "dft", "known_error": "On 20 ferromagnetic metals in our tests, given their measured structures and orders, it had the measured easy direction for 16 and the anisotropy constant within a factor of two for 10, but another order can reverse its sign. r²SCAN has no unique form for spins that can tilt. On 60 random magnets with small cells, in the DFT code but with smearing, older PAW data and coarser k-meshes, the spin–orbit part in its multicollinear form, which we trust less, differed from the projected form's by a median of 21%, and had the other sign for 6. In the projected form, second variation came within 10% of self-consistent runs for 56 of the 58 of those that had both."}, "notes": ["In the calculated order, spins are opposed in all of the Cr–Fe pairs at 2.53 Å and in none of the Cr–Cr pairs at 3.56 Å. The real crystal's pattern can be another.", "The anisotropy is for 0 K, and includes the dipolar energy. We haven't tested the orbital moments against measurements.", "An element's sites are numbered as they come in the structure.", "The remaining notes are on the crystal's structure and ground state.", "r²SCAN puts the magnetic metals Cr, Fe and Co too low in energy beside many of their compounds, so one that has been made can seem unstable, most of all where that element is among its competing phases.", "r²SCAN can give a metal moments that are too large, or that the real one lacks, and can choose the wrong order."], "values": {"anisotropy_constant_MJ_per_m3": -0.67, "anisotropy_energy_meV_per_magnetic_atom": -0.096, "easy_plane_at_right_angles_to": "c", "direction_is_clear_of_the_k_point_error": true, "spin_magnetisation_T": 0.1, "orbital_moments_μB": {"spins along c": {"Cr": 0.003, "Fe": 0.047, "Ni1": 0.025, "Ni2": 0.027}, "spins along a": {"Cr": -0.002, "Fe": 0.052, "Ni1": 0.028, "Ni2": 0.024}}}, "structure": {"cell": {"a": 3.562, "c": 7.207}, "sites": [["Cr", "2a", 0, 0, 0], ["Fe", "2c", 0, 0.5, 0.25], ["Ni", "2b", 0, 0, 0.5], ["Ni", "2d", 0, 0.5, 0.75]], "relaxed_in": "r²SCAN", "starting_structure": "a calculated one from the Alexandria database"}, "ground_state": {"method": "r²SCAN", "program": "dft", "energy_above_hull_meV_per_atom": 103, "magnetic_order": "ferrimagnetic"}, "notes_on_the_results": {"notes": ["Spin–orbit coupling is added to the collinear state by second variation. In r²SCAN the spin moments within atomic spheres are Cr −2.72, Fe 2.94, Ni1 0.32, Ni2 0.23 μB. The magnetic atoms are taken to be those of Cr and Fe.", "The spins lie in the plane at right angles to c. Along c they cost 0.096 meV per magnetic atom more, so K = −0.67 MJ/m³, to within about 0.07 from the k-points and how they are summed.", "In meV per magnetic atom, the energy along a less that along c is made of −0.051 from spin–orbit coupling in second variation with smearing, +0.000 from removing the smearing and −0.045 from the dipolar fields between the atoms (without a sample's shape). Half the change in each element's spin–orbit energy is Cr −0.021, Fe −0.039, Ni +0.009. That splits what two elements cause together equally between them, and would add up to the first part if second order were exact.", "Orbital moments are means over a site's atoms, projected on orthogonalised (Löwdin) atomic orbitals, in second variation, and positive where parallel to the atom's spin.", "The anisotropy field 2|K|/M would be 16.1 T, but no field, magnetic hardness or energy product is given as a value where μ₀M is under 0.2 T.", "The dipolar part is summed over the spin density of the run without spin–orbit coupling. It leaves out each atom's field on itself, taking an atom to be all the points that lie nearest to it.", "In its projected form, r²SCAN sees the spin density only along the direction that is being tested, so a tilt of the spins away from that direction has no exchange field.", "The finest k-mesh has 6,912 points. The directions' energies are summed on it by tetrahedra, which have no smearing but converge more slowly with the k-mesh. The density, the spin and orbital moments and the elements' shares have a Gaussian smearing of 0.1 eV. The PAW data and the cutoff, of 561 eV, are the defaults of the DFT code."]}, "run_times": {"this_property": ["r²SCAN single point (4 atoms, 864 k-points, spin-polarised): 20 s on 4 vCPUs (Intel Xeon).", "NumPy and SciPy, dipolar sum over the spin density: 2 s on 4 vCPUs (Intel Xeon).", "r²SCAN single point with force-theorem magnetic anisotropy, continued from the converged state (4 atoms, 864 k-points, 6,912-point k-mesh for the non-self-consistent bands, spin-polarised): 3.6 min on 4 vCPUs (Intel Xeon).", "Together these used 16 vCPU-minutes."]}}